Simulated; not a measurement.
{"formula": "Hf4Fe5Al", "space_group": "P4/mmm", "property": "magnetic ordering temperature, exchange couplings and magnons", "method": {"name": "r²SCAN linear response, with a classical Monte Carlo", "program": "The DFT code and UppASD 6.0.2"}, "notes": ["These values belong to the calculated collinear order, which may well not be the real one, and another order would have others.", "The spins are turned slightly, with all the electrons free to relax, and the energy is mapped on E = −Σ J e·e over pairs of unit vectors, so a positive J favours parallel spins.", "The Curie–Weiss temperature is much rougher than an ordering temperature, and can have the wrong sign where couplings compete.", "A coupling's neighbours are the number of such pairs that an atom of its first site has, on average.", "An element's sites are numbered as they come in the structure.", "The values leave out spin–orbit coupling.", "The remaining notes are on the crystal's structure and ground state.", "r²SCAN puts the magnetic metals Cr, Fe and Co too low in energy beside many of their compounds, so one that has been made can seem unstable, most of all where that element is among its competing phases.", "r²SCAN can give a metal moments that are too large, or that the real one lacks, and can choose the wrong order."], "structure": {"cell": {"a": 3.161, "c": 15.046}, "sites": [["Hf", "2g", 0, 0, 0.103], ["Hf", "2g", 0, 0, 0.309], ["Fe", "1c", 0.5, 0.5, 0], ["Fe", "2h", 0.5, 0.5, 0.2075], ["Fe", "2h", 0.5, 0.5, 0.4202], ["Al", "1b", 0, 0, 0.5]], "relaxed_in": "r²SCAN", "starting_structure": "a calculated one from the Alexandria database"}, "values": {"curie_temperature_K": 549, "mean_field_temperature_K": 809, "curie_weiss_temperature_K": 486, "model_keeps_the_order": true, "magnon_bandwidth_meV": 486, "spin_wave_stiffness_meV_Å2": 1930, "exchange_stiffness_pJ_per_m": 13, "mean_spins_with_what_they_induce_μB": {"Fe1": 1.07, "Fe2": 1.08, "Fe3": 1.45}, "chief_couplings": [{"pair": "Fe3–Fe3", "distance_Å": 2.4, "neighbours": 1, "spins": "parallel", "J_meV": 28.0}, {"pair": "Fe3–Fe3", "distance_Å": 3.16, "neighbours": 4, "spins": "parallel", "J_meV": 29.3}, {"pair": "Fe3–Fe3", "distance_Å": 3.97, "neighbours": 4, "spins": "parallel", "J_meV": 11.2}, {"pair": "Fe1–Fe2", "distance_Å": 3.12, "neighbours": 2, "spins": "opposed", "J_meV": 4.6}, {"pair": "Fe1–Fe1", "distance_Å": 3.16, "neighbours": 4, "spins": "parallel", "J_meV": 17.4}, {"pair": "Fe1–Fe1", "distance_Å": 6.32, "neighbours": 4, "spins": "parallel", "J_meV": 7.3}, {"pair": "Fe2–Fe2", "distance_Å": 3.16, "neighbours": 4, "spins": "parallel", "J_meV": 17.0}, {"pair": "Fe2–Fe3", "distance_Å": 3.2, "neighbours": 1, "spins": "opposed", "J_meV": 17.6}]}, "ground_state": {"method": "r²SCAN", "program": "dft", "energy_above_hull_meV_per_atom": 153, "magnetic_order": "ferrimagnetic"}, "notes_on_the_results": {"notes": ["In this calculation it is a metal. The moment on Al (0.11 μB) counts as induced, and not as a spin. Induced moments are by Hirshfeld's partitioning. The spins of Fe1 and Fe2 are given the atoms' own moments, by Hirshfeld's partitioning, since the DFT code's figure for the moment that turns with each is much smaller, or of the other sign. The magnons depend on that choice, and are rough.", "All of one atom's couplings add up to: Fe1 +147, Fe2 +140, Fe3 +225 meV. In such a sum each counts as positive where it favours this order. The model fades them out between 12 and 24 Å, and each sum is of the faded ones, though the chief couplings are given whole. Couplings that aren't listed change these sums markedly. In the model, parallel spins lie 35 meV per spin above this order, with the structure held.", "In the model this order is stable against every small turn, so no spiral, canting or other order lies lower.", "Near its ordering temperature its more weakly coupled spins have lost most of their order, which loosens the ties among the rest. So that temperature is from a second Monte Carlo, on a larger sample that is shaped for the stiffness left there. It is only an estimate, and may be the temperature at which the order spreads across one of that sample's layers. Pairs with the small moments of Fe1 and Fe2 carry 59% of the couplings. Such moments change their size as they turn, which the model leaves out, so the temperatures are rough. In a ferrimagnet the Curie–Weiss temperature describes only the susceptibility far above the transition, and says little about the transition itself.", "The magnons are from linear spin-wave theory without anisotropy. Their stiffness is the geometric mean of three principal values that run from 950 to 2800 meV Å². The stiffness is for the crystal's own net moment, which is 1.36 times the sum of the model's spins. The higher magnons would be broadened by the electrons' spin flips.", "The response is on a k-mesh of 648 points, with a smearing of 0.1 eV.", "A metal's distant couplings converge slowly. In our test on 142 metals of up to 16 atoms, by the force theorem, a k-mesh 1.5 times as fine, with the couplings faded out by 36 Å, changed the mean-field temperature by a median 1%. It changed those stiffnesses and magnon speeds that we would give as values by a median 3%, and one in ten by over 14%, and it reversed the order's stability against small turns in 9 of the metals."]}, "run_times": {"this_property": ["r²SCAN single point (10 atoms, 98 k-points, spin-polarised, light settings): 22 s on 4 vCPUs (Intel Xeon).", "r²SCAN single point with exchange couplings (10 atoms, 648 k-points, spin-polarised): 11 min on 16 vCPUs (Intel Xeon).", "UppASD, classical Heisenberg Monte Carlo temperature scan with the model's ground state and spin waves (5 spins and 4,778 couplings per cell, supercells of some thousands of spins): 12 min on 4 vCPUs (AMD EPYC).", "UppASD, classical Heisenberg Monte Carlo temperature scan on a larger sample (a supercell of some tens of thousands of spins): 11 min on 16 vCPUs (AMD EPYC).", "Together these used 6.7 vCPU-hours."]}}